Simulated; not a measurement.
{"formula": "Pt2GeBi3", "space_group": "Pm", "property": "Bader charges", "method": {"name": "r²SCAN+rVV10, with Bader's analysis of the density", "program": "our DFT code", "known_error": "In our tests on over 100 crystals, our DFT code's and VASP's mean charges of an element differed by 0.01 e in the median, and by about 0.3 e at most, in perchlorates, where our DFT code's match a calculation with all the electrons."}, "notes": ["Sites are numbered by element in the order of the structure's list, and are given only where an element's atoms differ by 0.05 e or more.", "A Bader charge is not an oxidation state: in a salt it's usually smaller, and in an alloy it also counts how the atoms share the space.", "Our own script averages the atoms' charges, and gives any maximum of the density on a bond between two like atoms of a non-metal or metalloid to those atoms.", "Electrons between the atoms, as in an electride, count as an atom's unless the density has a maximum there.", "The values leave out spin–orbit coupling."], "values": {"mean_charges_e": {"Pt": -0.87, "Ge": 0.42, "Bi": 0.44}, "charges_of_unlike_sites_e": {"Bi1": 0.35, "Bi2": 0.46, "Bi3": 0.52}, "mean_basin_volumes_Å3": {"Pt": 23.7, "Ge": 18.8, "Bi": 26.4}}, "structure": {"cell": {"a": 5.473, "b": 3.971, "c": 6.701, "beta": 92.24}, "sites": [["Pt", "1a", 0, 0, 0], ["Pt", "1b", 0.4569, 0.5, 0.4693], ["Ge", "1a", 0.2035, 0, 0.3419], ["Bi", "1a", 0.794, 0, 0.6033], ["Bi", "1b", 0.2763, 0.5, 0.8394], ["Bi", "1b", 0.704, 0.5, 0.1268]], "relaxed_in": "r²SCAN+rVV10", "starting_structure": "a calculated one, made by putting other elements into a structure from the Materials Project or the Crystallography Open Database and relaxing it with the learned potential PET-OMat"}, "ground_state": {"method": "r²SCAN+rVV10", "program": "our DFT code", "energy_above_hull_meV_per_atom": 50, "magnetic_order": "none"}, "run_times": {"this_property": ["Our DFT code, r²SCAN+rVV10 single point with Bader charges (6 atoms, 588 k-points): 19 s on 16 vCPUs (AMD EPYC)."]}}